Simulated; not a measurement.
{"formula": "RbTiO(PO4)", "space_group": "Pna2_1", "property": "orbital make-up of the electronic states", "method": {"name": "r²SCAN, with Löwdin's projections of the states", "program": "our DFT code", "known_error": "In our tests on 61 crystals, our DFT code and VASP agreed within 0.05 eV on a centre and 1 point on a share nine times in ten, but another choice of orbitals often changes a share by 10 to 60% of itself, and typically moves a centre by 0.1 eV, or by 0.3 for an early metal's d and 0.7 for a metal's p."}, "notes": ["Our DFT code projects the states on free atoms' orbitals, made orthogonal by Löwdin's method, and our own script averages over energy, so counts and shares are approximate.", "A shell's centre is the mean energy of the middle 80% of its filled states, over all its element's atoms, and its marks are the means around their 10% and 90% points. Its count includes its share of the bonds, so a formally empty shell has one too.", "What a shell has below the lowest energy that is counted, as in the 2s bands of N, O and F, is left out, so its count can be short.", "Energies are from the valence-band top, and states are counted down to −12 eV, or −17 for Rb 4p. A shell may have gaps between its marks, so its centre is a mean and needn't be a level. Weight in a distant band can pull a mark far out, and the centre too.", "The shares of the highest filled and the lowest empty state are means over any states that are degenerate with them. Those within 0.3 eV can differ, since a flatter band nearby can outweigh that state.", "The rest of the states lies in shells that aren't named, such as most elements' outer s, or in no orbital, as between the atoms. Most metals' empty p shells aren't projected on, so their neighbours' counts and shares take in part of that weight.", "These states are calculated without spin–orbit coupling, which would split Rb 4p.", "The remaining notes are on the crystal's structure and ground state.", "In a wide-gap oxide of Ti, V, Nb, Ta, Mo or W, the gap in r²SCAN is typically 0 to 15% below the measured edge of absorption, by our tests."], "values": {"filled_shells": {"Rb 4p": {"electrons_per_atom": 6.0, "centre_eV": -8.23, "lower_mark_eV": -8.5, "upper_mark_eV": -7.6}, "Ti 3d": {"electrons_per_atom": 1.9, "centre_eV": -2.91, "lower_mark_eV": -5.7, "upper_mark_eV": -0.9}, "P 3p": {"electrons_per_atom": 1.0, "centre_eV": -4.87, "lower_mark_eV": -5.7, "upper_mark_eV": -2.3}, "O 2p": {"electrons_per_atom": 5.0, "centre_eV": -2.36, "lower_mark_eV": -5.7, "upper_mark_eV": -0.4}}, "shares_within_0.3_eV_of_the_valence_band_top_percent": {"O 2p": 97, "Ti 3d": 2, "the rest": 2}, "shares_within_0.3_eV_of_the_conduction_band_bottom_percent": {"Ti 3d": 87, "O 2p": 10, "P 3p": 1, "the rest": 2}, "shares_of_the_highest_filled_state_percent": {"O 2p": 97, "Ti 3d": 1, "the rest": 2}, "shares_of_the_lowest_empty_state_percent": {"Ti 3d": 89, "O 2p": 8, "P 3p": 1, "the rest": 2}}, "structure": {"cell": {"a": 12.981, "b": 6.525, "c": 10.551}, "sites": [["Rb", "4a", 0.1064, 0.1912, 0], ["Rb", "4a", 0.1165, 0.7828, 0.2487], ["Ti", "4a", 0.1287, 0.4986, 0.5675], ["Ti", "4a", 0.2466, 0.7622, 0.817], ["P", "4a", 0.0004, 0.3351, 0.3123], ["P", "4a", 0.1799, 0.0029, 0.5602], ["O", "4a", 0.0138, 0.4804, 0.4244], ["O", "4a", 0.0139, 0.5388, 0.6894], ["O", "4a", 0.095, 0.8035, 0.8337], ["O", "4a", 0.0978, 0.203, 0.292], ["O", "4a", 0.1133, 0.1922, 0.5887], ["O", "4a", 0.1141, 0.8136, 0.5301], ["O", "4a", 0.2208, 0.4589, 0.4306], ["O", "4a", 0.2227, 0.5511, 0.6837], ["O", "4a", 0.249, 0.4596, 0.1742], ["O", "4a", 0.2488, 0.5438, 0.9449]], "relaxed_in": "r²SCAN", "starting_structure": "a measured one from the Crystallography Open Database"}, "ground_state": {"method": "r²SCAN", "program": "our DFT code", "energy_above_hull_meV_per_atom": 0, "magnetic_order": "none"}, "notes_on_the_results": {"notes": ["The highest energy at which Rb 4p holds most of the states is −8.00 eV, and the next band begins 0.10 eV above that."]}, "run_times": {"this_property": ["Our DFT code, r²SCAN single point with density of states (64 atoms, 36 k-points, 270-point k-mesh for the density of states): 10 min on 16 vCPUs (Intel Xeon)."]}}